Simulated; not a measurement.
{"formula": "MgIr4Ga3", "space_group": "P4/mmm", "property": "relaxed structure and formation energy", "method": {"name": "r²SCAN", "program": "our DFT code", "known_error": "On alloys and other crystals with few anions or none in our tests, it missed measured formation enthalpies by 0.05 eV per atom and volumes by 1.5% on average. Its competing phases and elements may have used one too. Put on one zero, their energies agreed within 0.13 meV per atom in nine of ten, but about one magnetic run in fifty ended in another state."}, "notes": ["A learned potential took the relaxation's first steps, and DFT finished it. No distortion of lower symmetry was looked for, except any that an order of spins or orbitals brings, so the crystal may be unstable against one.", "The values with spin–orbit coupling rest on a further run, with no atom moved. All the others leave it out. In our tests on six compounds, our DFT code and VASP differed by 0.01 eV per atom on average in the coupling's effect on the formation energy.", "The hull is built from a list of measured and predicted phases of these elements, in the same method. Most of those were relaxed by a learned potential and then loosely by DFT, which in a few left the potential's cell as it was.", "In our tests the cohesive energies of 22 transition metals missed by 0.4 eV per atom on average, and a compound carries its elements' errors in proportion.", "The states at the Fermi level are averaged over about 0.1 eV.", "A label such as Ga1 counts that element's sites, in the structure's order.", "The formation energy is relative to hcp Mg, fcc Ir and α-Ga."], "values": {"formation_energy_eV_per_atom": -0.529, "energy_above_hull_meV_per_atom": 0, "cohesive_energy_eV_per_atom": 5.37, "band_gap_eV": 0.0, "states_at_fermi_level_per_eV_per_atom": 0.14, "unenhanced_sommerfeld_coefficient_mJ_per_K2_per_mol_of_atoms": 0.32, "density_g_per_cm3": 14.97, "volume_Å3_per_atom": 13.9, "magnetic_order": "none", "formation_energy_with_spin_orbit_eV_per_atom": -0.5, "band_gap_with_spin_orbit_eV": 0.0, "states_at_fermi_level_with_spin_orbit_per_eV_per_atom": 0.14, "dimensions_of_bonding": 3, "is_polar": false, "nearest_neighbours_Å": {"Ir–Ga": 2.6, "Mg–Ir": 2.65}, "neighbours": {"Mg": "8 Ir at 2.65 Å and 6 Ga (4 at 3.03 and 2 at 3.04 Å)", "Ir": "6 Ga (4 at 2.60 and 2 at 2.65 Å), 2 Mg at 2.65 Å and 5 Ir (1 at 2.95 and 4 at 3.03 Å)", "Ga1": "8 Ir at 2.60 Å, 4 Ga at 3.03 Å and 2 Mg at 3.04 Å", "Ga2": "8 Ir at 2.65 Å, 4 Mg at 3.03 Å and 2 Ga at 3.04 Å", "Ga3": "8 Ir at 2.60 Å and 6 Ga (4 at 3.03 and 2 at 3.04 Å)"}, "lowest_mixture_of_other_formulas": [{"formula": "MgIr3Ga2", "space_group": "P4/mmm", "share_of_atoms": 0.5, "formation_energy_eV_per_atom": -0.51, "structure_is_from": "Alexandria"}, {"formula": "MgIr6Ga5", "space_group": "Cmmm", "share_of_atoms": 0.5, "formation_energy_eV_per_atom": -0.509, "structure_is_from": "Alexandria"}], "energy_above_that_mixture_meV_per_atom": -19}, "structure": {"cell": {"a": 4.279, "c": 6.074}, "sites": [["Mg", "1a", 0, 0, 0], ["Ir", "4i", 0, 0.5, 0.2571], ["Ga", "1b", 0, 0, 0.5], ["Ga", "1c", 0.5, 0.5, 0], ["Ga", "1d", 0.5, 0.5, 0.5]], "relaxed_in": "r²SCAN", "before_relaxation": {"source": "a calculated one from the Alexandria database", "space_group": "P4/mmm", "cell": {"a": 4.329, "c": 6.118}, "sites": [["Mg", "1a", 0, 0, 0], ["Ir", "4i", 0, 0.5, 0.2568], ["Ga", "1b", 0, 0, 0.5], ["Ga", "1c", 0.5, 0.5, 0], ["Ga", "1d", 0.5, 0.5, 0.5]]}}, "notes_on_the_results": {"notes": ["Another structure of this formula, one built by analogy with a form of MgCo₄Ga₃, in space group R-3m, lies 5 meV per atom below the crystal, which counts as a tie, and has nearly the same volume.", "The relaxed crystal is itself among the listed phases, one from Alexandria.", "No lower state came from starting with parallel spins."]}, "run_times": {"relaxation_and_ground_state": ["The learned potential PET-MAD, first guess at the structure, which DFT may not use (8 atoms): 17 s on 4 vCPUs (AMD EPYC).", "Our DFT code, r²SCAN single point, 5 runs (8 atoms): from 8 s (256 k-points, light settings) to 13 s (768 k-points) on 4 vCPUs (AMD EPYC), summing to 50 s.", "Our DFT code, r²SCAN relaxation (8 atoms, 360 k-points, 4 steps): 14 s on 4 vCPUs (AMD EPYC).", "Our DFT code, r²SCAN relaxation (8 atoms, 768 k-points, 4 steps): 8 s on 16 vCPUs (AMD EPYC).", "Our DFT code, r²SCAN single point with band energies (8 atoms, 392 k-points, bands at 193 k-points): 16 s on 4 vCPUs (AMD EPYC).", "Our DFT code, r²SCAN single point with density of states (8 atoms, 245 k-points, 1,960-point k-mesh for the density of states): 15 s on 4 vCPUs (AMD EPYC).", "Our DFT code, r²SCAN+SOC single point with density of states (8 atoms, 245 k-points, 1,960-point k-mesh for the density of states): 18 s on 16 vCPUs (AMD EPYC).", "Together these used 14 vCPU-minutes."]}}